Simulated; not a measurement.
{"formula": "Mg3HgSe4", "space_group": "P-43m", "property": "point defect", "of": {"defect": "Mg on Hg's site"}, "method": {"name": "HSE06 supercell at one k-point, with the atoms held where r²SCAN+rVV10 left them after a search in PBEsol, and corrected for its size", "program": "VASP 6.6.1, with our DFT code for the band gap and the permittivities, and pydefect 0.10.1 for the correction"}, "notes": ["Charges from +2 to −2 were calculated, in a supercell of 48 atoms whose images lie 10.4 Å apart. There, at one mean-value k-point, away from Γ, VASP relaxed 16 defect structures with PBEsol, and then, with r²SCAN+rVV10, the best at each charge that the defect held. A relaxation stops, often at its first step in the second functional, once it is predicted to gain under 4 meV more in the first or 8 meV in the second, and that gain is counted. One that runs out of steps may have up to 50 meV left. The size correction (after Kumagai and Oba) uses a static permittivity of 9.2.", "An electron that might trap itself beside it wasn't sought. Only the nearest neighbours are listed, so longer bonds may be left out.", "The remaining notes are on the crystal's structure and ground state.", "The gap in r²SCAN+rVV10 is typically 20 to 30% too narrow, by our tests.", "With spin–orbit coupling a gap in r²SCAN+rVV10 is usually too narrow, so it needn't be nearer the real one than the gap without."], "caution": "Some of these results are doubtful; see the notes after them.", "structure": {"cell": {"a": 5.979}, "sites": [["Mg", "3c", 0, 0.5, 0.5], ["Hg", "1a", 0, 0, 0], ["Se", "4e", 0.2575, 0.2575, 0.2575]], "relaxed_in": "r²SCAN+rVV10", "starting_structure": "a calculated one, made by putting other elements into a structure from the Materials Project or the Crystallography Open Database and relaxing it with the learned potential PET-OMat"}, "values": {"host_band_gap_eV": 2.33, "stable_charges": [0], "transition_levels": []}, "ground_state": {"method": "r²SCAN+rVV10", "program": "our DFT code", "energy_above_hull_meV_per_atom": 31, "magnetic_order": "none"}, "notes_on_the_results": {"notes": ["VASP then ran HSE06 on one of the defect's structures and on the perfect cell, with the atoms held. Those are the states that were stable in r²SCAN or might become so, and the hybrid hasn't tested any other charge. The valence-band top is the perfect cell's highest level, moved by r²SCAN's step from its k-point to the true top, and the gap of 2.3 eV is HSE06's by our DFT code. These values leave out spin–orbit coupling, which narrows the ground state's gap by 0.12 eV.", "The defect is neutral at every Fermi level, with no level found in the gap. No positive state was found to be stable in the gap. No negative state was found to be stable in the gap.", "Counting from the valence-band top, the study from r²SCAN+rVV10's energies, in the same gap, has no level in the gap.", "At a charge of 0, it has 4 Se at 2.56 Å, where Hg had 4 Se at 2.67 Å.", "Another form of this crystal is 1 meV per atom lower, so this one may be unstable to a distortion that this supercell can't hold."], "on_the_method": {"known_error": "This sort of defect wasn't checked systematically, but donors' levels deeper than 0.1 eV were 0.3 eV from measured ones on average, and anion vacancies' 0.5 eV."}}, "run_times": {"this_property": ["Our DFT code, r²SCAN single point, 2 runs (8 atoms): 7 s (54 k-points) and 8 s (256 k-points) on 4 vCPUs.", "Our DFT code, r²SCAN single point with band energies, 2 runs (8 atoms, 54 k-points): 6 s (bands at 2 k-points) and 9 s (bands at 19 k-points) on 4 vCPUs.", "Our DFT code, HSE06 single point (8 atoms, 54 k-points): 16 s on 16 vCPUs (AMD EPYC).", "Our DFT code, r²SCAN single point with band energies (8 atoms, 5×5×5 k-mesh, bands at 4 k-points): 8 s on 4 vCPUs (Intel Xeon 6975P-C).", "Our DFT code, r²SCAN DFPT Γ-point phonons, permittivity and Born charges with their ground state (8 atoms, 5×5×5 k-mesh, further k-points of its own for the field's response): 93 s on 4 vCPUs (Intel Xeon 6975P-C).", "pydefect, finite-size charge corrections, 17 runs: 2 to 4 s each on 4 vCPUs (AMD EPYC), summing to 53 s.", "Its runs, timed or not, include those on the perfect crystal, and the semilocal search for the defect's structures."]}}